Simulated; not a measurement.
{"formula": "NaCaPO4", "space_group": "Cmcm", "property": "orbital make-up of the electronic states", "method": {"name": "r²SCAN, with Löwdin's projections of the states", "program": "our DFT code", "known_error": "In our tests on 61 crystals, our DFT code and VASP agreed within 0.05 eV on a centre and 1 point on a share nine times in ten, but another choice of orbitals often changes a share by 10 to 60% of itself, and typically moves a centre by 0.1 eV, or by 0.3 for an early metal's d and 0.7 for a metal's p."}, "notes": ["Our DFT code projects the states on free atoms' orbitals, made orthogonal by Löwdin's method, and our own script averages over energy, so counts and shares are approximate.", "A shell's centre is the mean energy of the middle 80% of its filled states, over all its element's atoms, and its marks are the means around their 10% and 90% points. Its count includes its share of the bonds, so a formally empty shell has one too.", "What a shell has below the lowest energy that is counted, as in the 2s bands of N, O and F, is left out, so its count can be short.", "Energies are from the valence-band top, and states are counted down to −12 eV. A shell may have gaps between its marks, so its centre is a mean and needn't be a level. Weight in a distant band can pull a mark far out, and the centre too.", "The shares of the highest filled and the lowest empty state are means over any states that are degenerate with them. Those within 0.3 eV can differ, since a flatter band nearby can outweigh that state.", "The empty d shell of Ca is projected on for the shares, and not for the counts.", "The d shell of Ca is wide enough to take in part of the neighbours' states, so its weight in the filled states can be too high.", "The remaining notes are on the crystal's structure and ground state.", "The gap in r²SCAN is typically 20 to 30% too narrow, by our tests."], "caution": "Some of these results are doubtful; see the notes after them.", "values": {"filled_shells": {"P 3p": {"electrons_per_atom": 1.1, "centre_eV": -4.75, "lower_mark_eV": -5.1, "upper_mark_eV": -3.1}, "O 2p": {"electrons_per_atom": 5.2, "centre_eV": -2.45, "lower_mark_eV": -5.4, "upper_mark_eV": -0.4}}, "shares_within_0.3_eV_of_the_valence_band_top_percent": {"O 2p": 97, "Ca 3d": 1, "the rest": 1}, "shares_within_0.3_eV_of_the_conduction_band_bottom_percent": {"Ca 3d": 6, "O 2p": 2, "the rest": 92}, "shares_of_the_highest_filled_state_percent": {"O 2p": 98, "the rest": 2}, "shares_of_the_lowest_empty_state_percent": {"Ca 3d": 5, "the rest": 95}}, "structure": {"cell": {"a": 5.583, "b": 8.907, "c": 7.068}, "sites": [["Na", "4c", 0, 0.3157, 0.25], ["Ca", "4a", 0, 0, 0], ["P", "4c", 0, 0.6511, 0.25], ["O", "8f", 0, 0.2515, 0.5722], ["O", "8g", 0.2257, 0.5473, 0.25]], "relaxed_in": "r²SCAN", "starting_structure": "a calculated one from the Open Quantum Materials Database"}, "ground_state": {"method": "r²SCAN", "program": "our DFT code", "energy_above_hull_meV_per_atom": 11, "magnetic_order": "none"}, "notes_on_the_results": {"notes": ["The rest of the states lies in shells that aren't named, such as most elements' outer s, or in no orbital, as between the atoms. At the conduction-band bottom it is so large that the named shells are a poor description. Most metals' empty p shells aren't projected on, so their neighbours' counts and shares take in part of that weight.", "The remaining notes are on the crystal's structure and ground state.", "The crystal lies 11 meV per atom above another structure of this formula, one from the Materials Project in space group Pna2_1."]}, "run_times": {"this_property": ["Our DFT code, r²SCAN single point with density of states, 2 runs (14 atoms, 144 k-points, 1,152-point k-mesh for the density of states): 17 to 18 s each on 16 vCPUs (Intel Xeon).", "Of these, the runs added for the analysis of the shells (methods run: r²SCAN) used 4.8 vCPU-minutes.", "Of these, the runs added for the analysis of the band edges (methods run: r²SCAN) used 4.5 vCPU-minutes.", "A calculation may also rest on runs that weren't added for it."]}}